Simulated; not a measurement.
{"what": "Modifying a surface, as before an etch: O replaced by 2 F, on a rearranged form of amorphous HfO₂ with F", "coverage": "1 exchange in the cell, which is 0.8 per nm²", "series": "The coverage changes, through 1, 2, 3, 4 and 6 in the cell.", "method": "Plane-wave PAW DFT in our DFT code, with a smooth cutoff centred on 570 eV, a Γ-centred 2×2 mesh, a dipole correction, and Gaussian smearing of 0.02 eV, extrapolated to zero. Slabs and gases were relaxed in r²SCAN+rVV10. RPBE, rev-vdW-DF2 and HSE06 are single points on the r²SCAN+rVV10 structures and lattice, and of those only rev-vdW-DF2 has dispersion. The cell keeps the untreated lattice, so a modified layer can be strained. Energies have no zero-point, thermal or spin–orbit terms, and none is a barrier. Each slab's energy had a search for lower electronic states, spin-polarised ones included (a lighter one in HSE06). Each gas is the lowest of a few shapes, in each functional's own lowest spin, which needn't be the measured ground state.", "starting_surface": "Hf₂₈F₈H₆O₅₅, over 119.5 Å². The slab was cut from a glass that the learned potential PET-MAD-S 1.6 quenched from the melt, and that r²SCAN+rVV10 relaxed to zero stress. Its lower part is held, and carries three split water molecules. That potential placed the water, and annealed the slab, and r²SCAN+rVV10 then chose among several forms. The top's F atoms took the places of the hydroxyls from four split water molecules. This is one patch of 1.2 nm² of one glass, whose sites differ from each other and from other patches'. All that, and any count in its name, describes the surface as it was first made. A further search with nothing added, on learned potentials and then in DFT, found a rearranged form, which is the start here. Its energy against the first, in eV a cell, is -0.29 in r²SCAN+rVV10, -0.28 in RPBE and -0.23 in rev-vdW-DF2. Back bonds broken: 5 Hf–F and 4 Hf–O. New ones: 3 Hf–O and 4 Hf–F. A real surface needn't have this form.", "search": "Basin hopping with short anneals, on the learned potentials PET-MAD-XS and PET-MAD-S (1.6), which have no spin, tried 5,177 structures, with the added atoms on the surface, in its bonds and beneath it. The lowest from a search that began on the surface as it was first made was a start and a candidate too. The lowest structures at a neighbouring coverage (after a further search) were also tried here, first on a learned potential. The surface's own atoms could move, but none was added or lost beyond the exchange, which fixes only the net composition. A structure didn't count if a molecule had come off, if two like added atoms had bonded, if one lay among the held atoms, or if it stood over 6 Å above the starting top. DFT calculated 17 of them and relaxed 16, with PET-MAD-S choosing the optimiser's steps. The lowest in this cell needn't be the real surface's form, nor one that it can reach.", "known_errors": "This surface's values haven't been checked against measurements. On elemental metals, r²SCAN+rVV10 overbound 14 measured adatoms by a mean 12% of their bonds (0.41 eV), and RPBE erred by 5%. Against nine measured enthalpies of reactions among main-group gases, the bare electronic energies were off by a mean 2% (0.16 eV) in r²SCAN+rVV10, 8% in RPBE, 5% in rev-vdW-DF2 and 2% in HSE06. Against four of tungsten's fluorides, which also lack spin–orbit coupling, r²SCAN+rVV10 overbound by a mean 7% (0.9 eV). Removal energies haven't been checked against measurements, and aren't etch rates. They can jump by several eV between coverages, with how well the hole heals. Of about 1,600 whose remaining atoms another calculation also reached, a fifth were over 10% lower with the rest in its lowest known form. RPBE's removal energies can be far below the others'. In one test each on Si, TiN and HfO₂, relaxing the slabs in RPBE at its own volume raised them by 1, 5 and 19% (up to 0.65 eV), which closed under a fifth of that difference. A second search, twice as hard and from another seed, ended over 0.05 eV a cell above or below the first in 3 of 78 plain overlayers, and in 33 of 76 rebuilt layers. Those 33 differed by a median 3% of the mean reaction energy (0.04 eV), and four by over 10%. On the same structures and one k-point, VASP differed from our DFT code by a mean 0.7% in both 173 reaction energies (0.01 eV) and 100 removal energies (0.03 eV). Lower structures can still have been missed. A rebuilt layer's shift of levels depends on the structure that its search ended in, which all the methods share. In 76 such layers a second search moved it by a mean 22% (0.24 eV) in r²SCAN+rVV10, and by up to 2 eV, with a change of sign. It moved 78 plain overlayers' shifts by a mean 4%, and seven of those by 0.05 to 0.5 eV.", "lowest_structure_in_r²SCAN+rVV10": "Back bonds broken in the cell, besides those of the atoms that were exchanged: 0. Added atoms that lie beneath a neighbour: 1.", "reaction_energies_eV (negative is downhill)": [{"reaction": "O(surface) + 2 HF(g) → 2 F(surface) + H₂O(g)", "mean_from_the_starting_surface": {"r²SCAN+rVV10": -1.64, "RPBE": -0.67, "rev-vdW-DF2": -1.29, "HSE06": -1.18}, "methods_on_its_sign": "they agree"}, {"reaction": "O(surface) + F₂(g) → 2 F(surface) + 1/2 O₂(g)", "mean_from_the_starting_surface": {"r²SCAN+rVV10": -4.78, "RPBE": -3.71, "rev-vdW-DF2": -4.29, "HSE06": -4.38}, "methods_on_its_sign": "they agree"}], "taking_off_an_atom": {"about": "The energy to take one atom of the surface into the gas, alone or with ligands from within 5 Å. PET-MAD-S ranked up to 12 unlike atoms that have enough within that reach, mostly with only their own and the nearest others, and DFT relaxed what the easiest of those left behind. That had no further search, so each value is an upper bound on its reaction's energy in this cell. A lone atom was taken from a modified site. Bonds and moves are net changes, since a like atom can drop into the hole. Only these products were tried.", "from_this_surface": [{"leaves_as": "HfF₄(g)", "its_unpaired_electrons_in_r²SCAN+rVV10": 0, "energy_eV": {"r²SCAN+rVV10": 4.71, "RPBE": 1.86, "rev-vdW-DF2": 3.74, "HSE06": 3.49}, "methods_on_the_sign": "they agree", "bonds_cut": {"Hf–O": 1, "Hf–F": 5}, "its_ligands": "It had 4 of its 4 ligands already.", "atoms_tried": 7, "largest_move_of_the_rest_Å": 0.95}]}, "the_modified_layer": {"about": "All in r²SCAN+rVV10, as means over each group. For the surface's own atoms, two numbers are the values before and after the modification. Bonds are judged by distance. A back bond joins two of the starting surface's atoms, other than H and terminal groups, and counts as broken once it's 25% longer or another atom has gone into it. ICOHP (more negative for a stronger covalent bond, and not a bond energy) and the bond order ICOBI come from our DFT code's own, still provisional projection, and compare only between bonds of the same elements. Bader's charges are left out where their basins are in doubt. Löwdin's depend on the projection, and show only trends. The starting surface already has atoms like the added ones, so which count as added, here and in the structure, goes only by matching their places, and differs from the net change. That also counts any contact that has only slipped across our limit for a bond, with hardly a move.", "added_atoms": [{"atoms": "1 F, bonded to 2 Hf, with at least one of those over 0.6 Å above it", "height_over_those_Å": 0.12, "Bader_charge_e": -0.77, "Löwdin_charge_e": -0.46, "F–Hf": {"length_Å": 2.157, "range_Å": [2.07, 2.24], "ICOHP_eV": -3.83, "ICOBI": 0.41}}, {"atoms": "1 F, bonded to 2 Hf", "height_over_those_Å": 0.45, "Bader_charge_e": -0.76, "Löwdin_charge_e": -0.44, "F–Hf": {"length_Å": 2.101, "ICOHP_eV": -4.08, "ICOBI": 0.41}}], "net_change_in_the_count_of_F_atoms, by_their_bonds_to_atoms_other_than_H": {"F with 1": -1, "F with 2": 3}, "lowest_and_highest_added_atom_over_the_starting_top_Å": [-2.87, -2.55], "mean_distance_to_the_nearest_like_added_atom_Å": {"F": 2.33}, "the_surface's_atoms": [{"atoms": "2 Hf, bonded to 2 F of the added atoms", "rise_Å": -0.08, "Bader_charge_e": [2.74, 2.8], "change_of_Löwdin_charge_e": 0.07, "back_bonds_an_atom": {"before": 5.0, "kept": 4.0, "lost_in_the_exchange": 1.0}, "kept_back_bonds": {"to": "F, O", "length_Å": [2.102, 2.109], "ICOHP_eV": [-4.58, -4.56], "ICOBI": [0.535, 0.545]}}], "broken_back_bonds_in_the_cell": 0}, "levels_eV": {"about": "The edges are the highest filled and lowest empty levels on the mesh, from the vacuum over the top face. The whole slab's are often states of its untreated back, so the upper half's take only levels with a third or more of their weight above about the starting slab's middle, and can jump by 1 eV or more as a level crosses that share. They are a thin slab's, which may be surface states, and aren't the bulk's ionisation energy or electron affinity.", "edges": {"r²SCAN+rVV10": {"before": {"whole_slab": [-7.67, -3.36], "upper_half": [-7.68, -3.21]}, "after": {"whole_slab": [-7.41, -3.15], "upper_half": [-7.41, -3.14]}}, "HSE06": {"before": {"whole_slab": [-8.42, -2.99], "upper_half": [-9.11, -2.83]}, "after": {"whole_slab": [-8.14, -2.77], "upper_half": [-8.14, -2.77]}}}, "rise_of_the_vacuum_level_over_the_held_atoms'_potential": {"r²SCAN+rVV10": -0.26, "RPBE": -0.25, "rev-vdW-DF2": -0.25, "HSE06": -0.28}}, "other_structures": {"others_that_r²SCAN+rVV10_relaxed_to_within_0.01_to_0.2_eV_a_cell": 3, "some_with_other_sites_or_bonds (which needn't be the next lowest)": [{"r²SCAN+rVV10_energy_above_this_one_eV_a_cell": 0.0, "added_atoms": "1 F bonded to 1 Hf; 1 F bonded to 2 Hf, with at least one of those over 0.6 Å above it. Broken bonds of the surface's own: 2. New ones: 1."}, {"r²SCAN+rVV10_energy_above_this_one_eV_a_cell": 0.1, "added_atoms": "1 F bonded to 1 Hf; 1 F bonded to 3 Hf. Broken bonds of the surface's own: 0."}]}, "structure": {"about": "Relaxed in r²SCAN+rVV10, in Cartesian Å, and without its 58 deepest atoms.", "cell": [[11.045, 0.0, 0.0], [-0.301, 10.819, 0.0], [0.0, 0.0, 32.0]], "added": ["F 6.25 4.52 12.41", "F 5.43 6.68 12.09"], "others": ["F 4.69 5.45 14.63", "F 4.84 2.92 13.52", "F 2.85 6.52 13.25", "F 2.57 3.70 13.08", "Hf 4.26 4.93 12.86", "F 3.46 0.40 12.74", "F 6.54 0.15 12.69", "F 2.15 8.94 12.28", "F 0.04 7.87 12.26", "Hf 4.94 1.57 12.00", "O 0.77 5.08 11.78", "Hf 1.90 6.92 11.46", "O 9.62 10.54 11.41", "O 8.96 6.70 11.28", "Hf 7.91 0.17 11.13", "Hf 1.89 3.43 11.09", "O 3.20 5.35 11.09", "Hf 7.07 5.93 11.07", "O 1.65 1.29 11.04", "O 6.59 1.95 10.99", "O 3.96 2.94 10.90", "O 8.39 4.36 10.88", "O 7.87 8.94 10.79", "Hf 2.36 10.25 10.74", "Hf 9.89 8.54 10.71", "Hf 10.22 5.18 10.60", "O 4.53 0.18 10.56", "O -0.02 3.15 10.20", "O 2.88 8.09 10.16", "O 8.90 1.67 10.15", "Hf 10.84 1.03 10.01", "O 0.30 6.95 9.96", "O 0.49 9.85 9.86", "O 5.94 4.50 9.73", "Hf 7.54 3.07 9.54", "O 6.67 10.54 9.45", "O 6.72 6.91 9.41", "O 2.14 3.97 9.12"]}, "beyond_DFT": {"method": "The RPA is exact exchange and the random-phase approximation's correlation on PBEsol's orbitals, in our DFT code, as single points without spin on the r²SCAN+rVV10 structures, and rSE adds renormalised single excitations. The slabs have one shifted k-point, or 2×2 where that needed a large correction, and 10 Å or more of vacuum, and the response a cutoff of 200 eV, with our DFT code's own corrections for the mesh and that cutoff. A 2×2 mesh moved three such energies by at most 2%, and six with large corrections by 1 to 22% (about 0.02 eV at most). 400 eV moved three on Si(100) by about 1%. These values haven't been checked against measurements.", "k_mesh": "1×1", "reaction": "O(surface) + 2 HF(g) → 2 F(surface) + H₂O(g)", "mean_from_the_starting_surface_eV": {"RPA": -1.36, "RPA+rSE": -1.77}, "doubts": ["rSE may overbind on a metal with an empty d shell: against 13 measured adsorptions on TiO₂ it did so by a mean 29% (0.23 eV), where the plain RPA erred by 8%."]}, "run_times": ["r²SCAN+rVV10 relaxation of the starting surface in our DFT code, with other functionals' single points, 2 runs (97 atoms): 1,041 to 1,317 s each on 16 vCPUs (AMD EPYC, Intel Xeon 6975P-C).", "r²SCAN+rVV10 relaxations of a gas in our DFT code, with other functionals' single points, 5 runs (2 to 5 atoms): 143 to 1,851 s each on 8 vCPUs (AMD EPYC).", "relaxations with the treatment undone, on the learned potential PET-MAD-S (1.6): 131 s on 16 vCPUs (AMD EPYC).", "HSE06 single points in our DFT code, from r²SCAN+rVV10's states, 2 runs (97 to 98 atoms): 3,167 to 3,457 s each on 32 vCPUs (Intel Xeon).", "basin hopping on the learned potentials PET-MAD-XS and PET-MAD-S (1.6), 3 runs (98 atoms): 1,124 to 1,307 s each on 16 vCPUs (AMD EPYC).", "r²SCAN+rVV10 relaxations of a coverage's candidates in our DFT code, with other functionals' single points (98 atoms): 4,094 s on 16 vCPUs (AMD EPYC).", "relaxations with a learned potential, and not DFT (98 atoms): 5 s on one shared H100.", "r²SCAN+rVV10 relaxations of the surfaces that products leave behind, in our DFT code, with other functionals' single points (93 atoms): 2,044 s on 16 vCPUs (AMD EPYC 9755).", "the RPA on PBEsol's orbitals, in our DFT code, 3 runs (3 to 98 atoms): 14 to 66 s each on one H100.", "the RPA on PBEsol's orbitals, in our DFT code (2 atoms): 10 s on one H200."]}